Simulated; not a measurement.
{"formula": "Rb2Tl3OsO6", "space_group": "C2/m", "property": "relaxed structure and formation energy", "method": {"name": "r²SCAN", "program": "our DFT code", "known_error": "On oxides and halides in our tests, it missed measured formation enthalpies by 0.07 eV per atom and volumes by 1% on average. Its competing phases and elements may have used any of our builds. Put on one zero, their energies agreed within 0.13 meV per atom in nine of ten, but about one magnetic run in fifty ended in another state."}, "notes": ["A learned potential took the relaxation's first steps, and DFT finished it. No distortion of lower symmetry was looked for, except any that an order of spins or orbitals brings, so the crystal may be unstable against one.", "The values with spin–orbit coupling rest on a further run, with no atom moved and the spins started along c. All the others leave it out. In our tests on six compounds, our DFT code and VASP differed by 0.01 eV per atom on average in the coupling's effect on the formation energy.", "The hull is built from a list of measured and predicted phases of these elements, in the same method. Most of those were relaxed by a learned potential and then loosely by DFT, which in a few left the potential's cell as it was.", "In our tests the cohesive energies of 22 transition metals missed by 0.4 eV per atom on average, and a compound carries its elements' errors in proportion.", "Without spin–orbit coupling, which lowers free atoms of Tl, Pb, Bi and Po, the cohesive energy is too high.", "The states at the Fermi level are averaged over about 0.1 eV.", "A label such as Tl1 counts that element's sites, in the structure's order.", "The formation energy is relative to bcc Rb, hcp Tl, hcp Os and O₂ molecules.", "Our list of phases has no other structure of this formula, so none was compared.", "Without a U, r²SCAN can turn an insulating oxide or halide with moments into a metal.", "The magnetic orders were compared without spin–orbit coupling, which is strong on Os, and can change which is lowest.", "r²SCAN can give a metal moments that are too large, or that the real one lacks, and can choose the wrong order."], "structure": {"cell": {"a": 6.542, "b": 11.911, "c": 6.08, "beta": 108.55}, "sites": [["Rb", "4g", 0, 0.1738, 0], ["Tl", "2c", 0, 0, 0.5], ["Tl", "4h", 0, 0.3517, 0.5], ["Os", "2b", 0, 0.5, 0], ["O", "4i", 0.3331, 0, 0.2211], ["O", "8j", 0.1792, 0.3893, 0.1821]], "relaxed_in": "r²SCAN", "before_relaxation": {"source": "a calculated one from the Alexandria database", "space_group": "C2/m", "cell": {"a": 6.621, "b": 12.123, "c": 6.193, "beta": 108.48}, "sites": [["Rb", "4g", 0, 0.1736, 0], ["Tl", "2c", 0, 0, 0.5], ["Tl", "4h", 0, 0.3544, 0.5], ["Os", "2b", 0, 0.5, 0], ["O", "4i", 0.3315, 0, 0.2164], ["O", "8j", 0.1795, 0.3896, 0.1831]]}}, "values": {"formation_energy_eV_per_atom": -1.171, "energy_above_hull_meV_per_atom": 36, "cohesive_energy_eV_per_atom": 3.91, "band_gap_eV": 0.0, "states_at_fermi_level_per_eV_per_atom": 0.22, "unenhanced_sommerfeld_coefficient_mJ_per_K2_per_mol_of_atoms": 0.51, "density_g_per_cm3": 7.91, "volume_Å3_per_atom": 18.71, "magnetic_order": "ferromagnetic", "kind_of_order_is_decided_in_this_method": true, "net_moment_μB_per_formula_unit": 1.0, "formation_energy_with_spin_orbit_eV_per_atom": -1.14, "band_gap_with_spin_orbit_eV": 0.0, "states_at_fermi_level_with_spin_orbit_per_eV_per_atom": 0.21, "dimensions_of_bonding": 3, "is_polar": false, "nearest_neighbours_Å": {"Os–O": 1.87, "Tl–O": 2.45, "Rb–O": 2.77}, "neighbours": {"Rb": "6 O (2 at 2.77, 2 at 2.89 and 2 at 3.00 Å)", "Tl1": "6 O (4 at 2.70 and 2 at 3.16 Å)", "Tl2": "4 O (2 at 2.45 and 2 at 2.60 Å) [TlO₄, all to one side, with angles of 64, 88, 101 and 160°]", "Os": "6 O (4 at 1.87 and 2 at 1.98 Å) [OsO₆ octahedron]", "O1": "1 Os at 1.98 Å, 3 Tl (2 at 2.45 and 1 at 3.16 Å) and 2 Rb at 3.00 Å", "O2": "1 Os at 1.87 Å, 2 Tl at 2.60 and 2.70 Å and 2 Rb at 2.77 and 2.89 Å"}, "shortest_distances_of_other_pairs_Å": {"Tl–Os": 3.52, "Tl–Tl": 3.53, "Rb–Tl": 3.68, "Rb–Rb": 3.74, "Rb–Os": 3.87}, "lowest_mixture_of_other_formulas": [{"formula": "Rb2OsO4", "space_group": "Cmc2_1", "share_of_atoms": 0.583, "formation_energy_eV_per_atom": -1.563, "structure_is_from": "our own calculations"}, {"formula": "Tl4O3", "space_group": "P2_1/m", "share_of_atoms": 0.292, "formation_energy_eV_per_atom": -0.727, "structure_is_from": "the Materials Project"}, {"formula": "Tl2O", "space_group": "R-3m", "share_of_atoms": 0.125, "formation_energy_eV_per_atom": -0.664, "structure_is_from": "the Materials Project"}], "energy_above_that_mixture_meV_per_atom": 36}, "notes_on_the_results": {"notes": ["Through its 6 O, Tl1 shares edges with 4 Tl and 2 Os, and corners with 2 Os. Through its 4 O, Tl2 shares edges with 3 Tl and 2 Os. Through its 6 O, Os shares edges with 6 Tl, and corners with 2 Tl. That count leaves out Rb.", "Its Fermi level lies about 0.5 eV above a gap of about 0.5 eV, with 1 electron between them for every 12 atoms."]}, "run_times": {"relaxation_and_ground_state": ["The learned potential PET-MAD, first guess at the structure, which DFT may not use (12 atoms): 16 s on 4 vCPUs (AMD EPYC).", "Our DFT code, r²SCAN single point, 2 runs (12 atoms): 14 s (120 k-points, light settings) and 16 s (45 k-points, spin-polarised) on 4 vCPUs (Intel Xeon).", "Our DFT code, r²SCAN single point, 15 runs (spin-polarised): from 8 s (12 atoms, 120 k-points, light settings) to 2.3 min (48 atoms, 128 k-points) on 16 vCPUs (Intel Xeon), summing to 7.7 min.", "Our DFT code, r²SCAN relaxation (12 atoms, 192 k-points, spin-polarised, 6 steps): 32 s on 16 vCPUs (Intel Xeon).", "Our DFT code, r²SCAN single point with band energies, 2 runs (12 atoms, 8×8×8 k-mesh, spin-polarised): 22 s (bands at 10 k-points) and 54 s (bands at 276 k-points) on 16 vCPUs (Intel Xeon).", "Our DFT code, r²SCAN single point with density of states (12 atoms, 80 k-points, 640-point k-mesh for the density of states, spin-polarised): 25 s on 16 vCPUs (Intel Xeon).", "Our DFT code, r²SCAN+SOC single point with density of states (12 atoms, 80 k-points, 640-point k-mesh for the density of states): 72 s on 16 vCPUs (Intel Xeon).", "Together these used 3.0 vCPU-hours."]}}